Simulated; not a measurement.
{"formula": "Ca2Sn", "space_group": "Pnma", "property": "Bader charges", "method": {"name": "r²SCAN, with Bader's analysis of the density", "program": "our DFT code", "known_error": "In our tests on over 100 crystals, our DFT code's and VASP's mean charges of an element differed by 0.01 e in the median, and by about 0.3 e at most, in perchlorates, where our DFT code's match a calculation with all the electrons."}, "notes": ["Sites are numbered by element in the order of the structure's list, and are given only where an element's atoms differ by 0.05 e or more.", "A Bader charge is not an oxidation state: in a salt it's usually smaller, and in an alloy it also counts how the atoms share the space.", "Our own script averages the atoms' charges, and gives any maximum of the density on a bond between two like atoms of a non-metal or metalloid to those atoms.", "The values leave out spin–orbit coupling.", "The remaining notes are on the crystal's structure and ground state.", "The ground state's two gaps alone don't show whether spin–orbit coupling has inverted the bands."], "caution": "The crystal's structure or ground state is in some doubt; see the notes after the results.", "structure": {"cell": {"a": 7.927, "b": 5.068, "c": 9.532}, "sites": [["Ca", "4c", 0.0217, 0.25, 0.1838], ["Ca", "4c", 0.1574, 0.25, 0.5714], ["Sn", "4c", 0.2507, 0.25, 0.8922]], "relaxed_in": "r²SCAN", "starting_structure": "a calculated one from the Materials Project"}, "values": {"mean_charges_e": {"Ca": 1.32, "Sn": -2.65}, "charges_of_unlike_sites_e": {"Ca1": 1.35, "Ca2": 1.3}, "mean_basin_volumes_Å3": {"Ca": 17.1, "Sn": 61.6}}, "ground_state": {"method": "r²SCAN", "program": "our DFT code", "energy_above_hull_meV_per_atom": 0, "magnetic_order": "none"}, "notes_on_the_results": {"notes": ["The remaining notes are on the crystal's structure and ground state.", "In r²SCAN, a gap as narrow as this crystal's is often half the real one, or less."]}, "run_times": {"this_property": ["Our DFT code, r²SCAN single point with Bader charges (12 atoms, 108 k-points): 14 s on 4 vCPUs (AMD EPYC)."]}}